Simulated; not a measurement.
{"fragment": "Ru(acac)2(CO)2", "formula": "RuC12H14O6", "covered_by": "Zn*, 25 in the cell, or 15.7 a nm²", "abbreviations": {"acac": "acetylacetonate, C5H7O2"}, "face": "Ru(0001)", "about": "Part of a network of reactions for the thermal atomic layer deposition of Ru on itself. The slab was cut from the crystal at rev-vdW-DF2's lattice (a = 2.711, c = 4.276 Å), and is 6.4 Å thick, with its lowest 50% of atoms held. In rev-vdW-DF2's tests of this slab with Cl, CO and an adatom, a finer k-mesh than the energies' moved an energy of adsorption by up to 0.01 eV (0.5%), a wider cell (where the site was the same) by 0.01 eV (0.6%), and more held layers by 0.07 eV (3.3%), where the percentages are of those energies' mean size.", "method": "Plane-wave PAW DFT in our DFT code. rev-vdW-DF2 made the structures and vibrations, from starts that learned potentials proposed, and r²SCAN+rVV10, optB88-vdW and RPBE are single points on those structures. optB88-vdW is close kin to rev-vdW-DF2, so their agreement shows little. RPBE has no dispersion, so it binds large fragments too weakly, to the slab and to each other. A star marks what is adsorbed. Energies are electronic, with no zero-point energy unless they say so. PET-MAD ran with D3 dispersion. The slab is Ru100, with its lowest 50 atoms held, in a cell of 1.59 nm² by 30 Å, with a dipole correction. Its k-mesh is 2×2 shifted for structures and 3×3 shifted for energies, which are extrapolated from a Gaussian smearing of 0.2 eV. Each energy had a search for lower electronic states. rev-vdW-DF2's also tested for a magnet, and the other methods have spin only where it found one. In a bond or a structure the slab's atoms are marked (s) and the layer's (l), and z is from the slab's highest atom under the layer alone. Atoms count as bonded within 1.22 times the sum of their covalent radii plus 0.1 Å, and hollows of different stacking aren't told apart. Wavenumbers are with the slab held still, so by the reduced mass the stretch of a bond to one of its atoms is too low, by up to about half where that atom is much the lighter. The layer is held still too, so the stretch of a heavy atom's bond to one of its light atoms can be several times too low. The layer serves as the surface. Its atoms stay near their places in the lowest arrangement found in which all touch the slab, and none of the slab's moves by over about 1.8 Å. Each energy is taken against that layer alone. Whatever the equation names is added to the whole layer. Whether such a layer would form, or last at a process's temperature, isn't tested here.", "the_layer_alone_in_rev-vdW-DF2": {"copies_by_their_bonds": {"Zn to 3 Ru": 25}, "contacts_of_bonding_length_between_copies": {"Zn–Zn": 75}}, "known_errors": ["Against 9 binding energies of H, O and small molecules on Ru, Rh and Ir, derived from measurements, the mean absolute error was 0.33 eV (29% of the mean size) in rev-vdW-DF2, 0.49 (43%) in r²SCAN+rVV10, 0.33 (29%) in optB88-vdW and 0.29 (25%) in RPBE. In rev-vdW-DF2, all of them were too strong. RPBE's error is mostly that of NH₃ and two alkanes, which it binds too weakly or not at all. In rev-vdW-DF2, 7 differences between them of over 0.2 eV (0.61 on average) were 25% off, and 100% had the right sign. So rev-vdW-DF2 missed our pass mark (0.2 eV and 25%, with differences under 50% off and 85% right in sign). Trends between faces are barely tested. No measured case had a halogen, a precursor or a large ligand, or was on Mo or a compound.", "In all 26 whole reactions that were checked against tabulated enthalpies (of metal halides, carbonyls and RuO₄), all four methods put the way from the gaseous precursor to the film too far uphill, by a mean 1.6 to 1.9 eV a molecule (47% to 57% of the mean size). Their spread doesn't show this error, and how it's shared among the steps is unknown.", "That check is of clean faces. Among spectators only two values were checked, water's binding among O on Ru and CO's barrier to burning among O on Rh (with 0.44 of a layer, against the measured 0.5), and the mean absolute error was 0.18 eV (20% of the mean size) in rev-vdW-DF2, 0.33 (37%) in r²SCAN+rVV10, 0.18 (21%) in optB88-vdW and 0.27 (30%) in RPBE. These are too few for a pass.", "A lower arrangement may exist. A fragment that is no step's reactant has seldom had such a start.", "Of 161 random states and tops on covered faces, a search twice as long from another seed found one lower by over 0.1 eV for 29 (18%), by 1.12 eV at most, and only a higher one for 25. It found one for 1 of the 2 that had none.", "In 14 random cases with no spin in the narrower cells, VASP's r²SCAN+rVV10 gave the saddles' heights over their two ends within 0.008 eV of this program's on average (1.0% of their mean size), and 0.04 eV at worst."], "search": "The learned potential PET-MAD relaxed 112 starts, and then 96 changes to the lowest. The starts brought the free molecule down onto the layer, so a lower form may lie behind a barrier. Another learned potential relaxed the lowest again, with more starts. DFT relaxed 4 of the proposed structures.", "reaction": "Ru(acac)2(CO)2(g) → Ru(acac)2(CO)2*", "its_energy_eV": {"covered": {"rev-vdW-DF2": -0.5, "r²SCAN+rVV10": -0.67, "optB88-vdW": -0.68, "RPBE": 0.3, "range": "0.98 eV, 182% of their mean size (0.18 eV without RPBE)", "signs": "differ, but only by RPBE's"}, "clean": {"rev-vdW-DF2": -2.88, "r²SCAN+rVV10": -3.7, "optB88-vdW": -2.76, "RPBE": 0.52}}, "rise_from_the_clean_face_eV": {"rev-vdW-DF2": 2.38, "r²SCAN+rVV10": 3.03, "optB88-vdW": 2.08, "RPBE": -0.23, "range": "3.26 eV, 169% of their mean size (0.95 eV without RPBE)", "signs": "differ, but only by RPBE's"}, "in_rev-vdW-DF2": {"bonded": "no bond to the slab", "bonded_on_the_clean_face": "Ru to 1 Ru; O to 1 Ru (×3); C to 1 Ru (×2); H to 1 Ru; C to 2 Ru", "bonds_to_the_slab_Å": "none, and the nearest contact is 3.08 Å", "own_bonds_Å": {"C2–C6": 1.51, "Ru1–O7": 2.06, "C6–O7": 1.28, "C6–C8": 1.41, "C8–C10": 1.41, "C10–C11": 1.5, "Ru1–O15": 2.07, "C10–O15": 1.28, "C16–C20": 1.51, "Ru1–O21": 2.07, "C20–O21": 1.28, "C20–C22": 1.4, "C22–C24": 1.41, "C24–C25": 1.51, "Ru1–O29": 2.06, "C24–O29": 1.28, "Ru1–C30": 1.87, "C30–O31": 1.16, "Ru1–C32": 1.86, "C32–O33": 1.16}, "bader_charge_e": -0.09, "bader_charges_e": {"Ru1": 1.38, "C2": 0.01, "C6": 0.75, "O7": -1.08, "C8": -0.07, "C10": 0.76, "C11": 0.01, "O15": -1.11, "C16": 0.02, "C20": 0.76, "O21": -1.11, "C22": -0.06, "C24": 0.75, "C25": 0.02, "O29": -1.08, "C30": 0.96, "O31": -1.11, "C32": 0.95, "O33": -1.15}, "work_function_eV": {"the_layer_alone": 4.74, "with_it": 4.31}, "wavenumbers_cm-1": "11 13 15 22 24 26 48 57 70 72 75 81 83 86 91 94 108 155 165 176 196 209 222 243 250 254 259 287 298 411 419 436 446 478 503 523 534 543 549 572 613 633 646 650 657 672 676 770 771 921 924 938 940 996 1004 1007 1011 1012 1015 1018 1019 1191 1195 1251 1255 1339 1340 1347 1348 1395 1404 1409 1412 1420 1420 1421 1429 1448 1457 1506 1515 1539 1555 1955 2019 2935 2942 2955 2957 2991 3001 3010 3015 3038 3039 3054 3055 3099 3111", "structure_Å": "Ru1 0.00 0.00 7.54; C2 -2.63 3.01 5.91; H3 -3.12 3.28 6.86; H4 -2.46 3.92 5.33; H5 -3.32 2.35 5.37; C6 -1.35 2.28 6.22; O7 -1.53 1.13 6.75; C8 -0.12 2.90 5.92; H9 -0.17 3.89 5.48; C10 1.16 2.38 6.17; C11 2.37 3.21 5.85; H12 3.06 2.63 5.22; H13 2.91 3.44 6.78; H14 2.12 4.15 5.34; O15 1.42 1.24 6.69; C16 0.72 2.77 10.81; H17 -0.24 2.69 11.33; H18 0.68 3.69 10.21; H19 1.53 2.85 11.55; C20 0.90 1.58 9.90; O21 -0.01 1.46 9.01; C22 2.00 0.72 10.09; H23 2.68 0.98 10.89; C24 2.31 -0.43 9.34; C25 3.55 -1.21 9.68; H26 3.30 -2.26 9.83; H27 4.24 -1.17 8.82; H28 4.06 -0.82 10.57; O29 1.64 -0.92 8.37; C30 -1.20 -1.08 8.47; O31 -1.95 -1.74 9.05; C32 -0.01 -1.24 6.15; O33 -0.01 -2.05 5.32"}, "notes": ["Ru(acac)2(CO)2* is bound differently on the clean face (Ru to 1 Ru; O to 1 Ru (×3); C to 1 Ru (×2); H to 1 Ru; C to 2 Ru), so the two faces' values are of unlike states."], "run_times": ["a search for a fragment's layers with the learned potential PET-MAD (129 atoms): 1,921 s on 16 vCPUs (Intel Xeon).", "anneals by molecular dynamics, and relaxations with a learned potential, and not DFT (125 atoms): 133 s on one shared H100.", "relaxations with a learned potential, and not DFT, 2 runs (125 to 158 atoms): 1 to 19 s each on one shared H100.", "rev-vdW-DF2 relaxation of a slab in our DFT code, 6 runs (125 to 158 atoms): 103 to 2,119 s each on 16 vCPUs (AMD EPYC, Intel Xeon).", "rev-vdW-DF2 single point on a slab in our DFT code, with a search for lower electronic states, 2 runs (125 atoms): 157 to 946 s each on 16 vCPUs (AMD EPYC, Intel Xeon).", "a search for a fragment's poses with the learned potential PET-MAD (158 atoms): 1,531 s on 16 vCPUs (AMD EPYC).", "a run of our DFT code that needed more memory, 2 runs (125 to 158 atoms): 233 to 373 s each on 16 vCPUs (AMD EPYC, Intel Xeon).", "rev-vdW-DF2 single point on a slab in our DFT code, with a search for lower electronic states, 2 runs (125 to 158 atoms): 466 to 620 s each on 32 vCPUs (AMD EPYC).", "r²SCAN+rVV10 single point on a slab in our DFT code, with a search for lower electronic states, 2 runs (125 to 158 atoms): 500 to 594 s each on 16 vCPUs (AMD EPYC).", "optB88-vdW single point on a slab in our DFT code, with a search for lower electronic states, 2 runs (125 to 158 atoms): 170 to 392 s each on 16 vCPUs (Intel Xeon).", "RPBE single point on a slab in our DFT code, with a search for lower electronic states, 2 runs (125 to 158 atoms): 166 to 219 s each on 16 vCPUs (Intel Xeon).", "rev-vdW-DF2 force constants of an adsorbate by finite differences in our DFT code, 6 runs (158 atoms): 2,448 to 6,029 s each on 16 vCPUs (AMD EPYC, Intel Xeon)."]}